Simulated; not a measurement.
{"formula": "Mg5AgZn2", "space_group": "I4/mcm", "property": "electric field gradients and quadrupole couplings", "method": {"name": "r²SCAN", "program": "dft", "known_error": "In our tests on 74 crystals, 83 quadrupole couplings of various elements lay typically 10% from the measured ones, and within 25% four times in five, though small ones can be far off."}, "notes": ["The gradients are for atoms at rest. Vzz is the tensor's principal value of largest size. A coupling is the size of eQVzz/h, for the isotope's tabulated quadrupole moment Q (Stone, IAEA, INDC(NDS)-0833, 2021). A site's number counts its element's sites in the structure's order."], "caution": "Some of these results are doubtful; see the notes after them.", "values": {"sites": {"Mg1": {"Vzz_1e21_V_per_m2": 0.88, "asymmetry": 0.0, "isotope": "25Mg", "quadrupole_coupling_size_MHz": 4.25, "highest_NQR_line_MHz": 1.28}, "Mg2": {"Vzz_1e21_V_per_m2": 0.62, "asymmetry": 0.0, "isotope": "25Mg", "quadrupole_coupling_size_MHz": 2.97, "highest_NQR_line_MHz": 0.891}, "Ag": {"Vzz_1e21_V_per_m2": 2.41, "asymmetry": 0.0}, "Zn": {"Vzz_1e21_V_per_m2": -3.71, "asymmetry": 0.02, "Vzz_axis": "at right angles to c (towards a neighbouring Zn)", "isotope": "67Zn", "quadrupole_coupling_size_MHz": 10.9, "highest_NQR_line_MHz": 3.28}}}, "structure": {"cell": {"a": 7.03, "c": 12.561}, "sites": [["Mg", "4c", 0, 0, 0], ["Mg", "16l", 0.1676, 0.6676, 0.1496], ["Ag", "4a", 0, 0, 0.25], ["Zn", "8h", 0.3742, 0.8742, 0]], "relaxed_in": "r²SCAN", "starting_structure": "a calculated one from the Alexandria database"}, "ground_state": {"method": "r²SCAN", "program": "dft", "energy_above_hull_meV_per_atom": 47, "magnetic_order": "none"}, "notes_on_the_results": {"notes": ["Among the atoms of Zn, Vzz lies along 2 different directions.", "At Mg1, Mg2 and Ag, a coarser mesh of k-points may change the gradient by up to a quarter, or by 0.04 × 10²¹ V/m² where it is small."]}, "run_times": {"this_property": ["r²SCAN single point with electric field gradients (16 atoms, 600 k-points): 13 s on 16 vCPUs (AMD EPYC).", "r²SCAN single point with electric field gradients (16 atoms, 288 k-points): 27 s on 4 vCPUs (AMD EPYC).", "Together these used 5.3 vCPU-minutes."]}}